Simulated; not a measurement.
{"formula": "K2Ca6Si4O15", "space_group": "P2/c", "property": "point defect", "of": {"defect": "P on Si's site", "site": ["Si", "4g", 0.2673, 0.2492, 0.9341]}, "method": {"name": "r²SCAN supercell at one k-point, searched from several starting structures in PBEsol, corrected for its size, and set against HSE06's band edges", "program": "VASP 6.6.1, with our DFT code for the band edges and the permittivity, and pydefect 0.10.1 for the correction"}, "notes": ["Charges from +1 to −1 were calculated, in a supercell of 108 atoms whose images lie 9.2 Å apart. There, at one mean-value k-point, away from Γ, VASP relaxed twelve defect structures with PBEsol, and then, with r²SCAN, the best at each charge that the defect held. A relaxation stops, often at its first step in the second functional, once it is predicted to gain under 4 meV more in the first or 8 meV in the second, and that gain is counted. One that runs out of steps may have up to 50 meV left. The size correction (after Kumagai and Oba) uses a static permittivity of 8.8 to 10.5 by axis. Of two sites it is on the one that is lowest at a charge of +1, by 0.54 eV in PBEsol. Its other charges were started only there, and on another site its levels may differ.", "The remaining notes are on the crystal's structure and ground state.", "The gap in r²SCAN is typically 20 to 30% too narrow, by our tests."], "caution": "Some of these results are doubtful; see the notes after them.", "values": {"host_band_gap_eV": 6.66, "stable_charges": null, "transition_levels": [{"charges": "+1/0", "above_valence_band_eV": null, "below_conduction_band_eV": null}, {"charges": "0/-1", "above_valence_band_eV": null, "below_conduction_band_eV": null}], "formation_energy_with_fermi_level_at_valence_band_top_eV": {"+1": -3.33, "0": null, "-1": 8.58}, "formation_energy_with_fermi_level_in_mid_gap_eV": 0.0, "growth_for_these_energies": {"favours_the_defect": "most", "chemical_potentials_from_elements_at_0_K_eV": {"P": -0.45, "Si": -1.54}, "in_equilibrium_with": ["solid Ca₂SiO₄ from the Materials Project", "solid K₂P₃ from the Materials Project", "solid K₃PO₄ from the Materials Project", "solid K₂Ca₃Si₃O₁₀ from the Materials Project"]}, "unpaired_electrons": {"+1": 0, "0": 1, "-1": 0}}, "structure": {"cell": {"a": 7.381, "b": 5.544, "c": 17.156, "beta": 90.33}, "sites": [["K", "4g", 0.0265, 0.2474, 0.417], ["Ca", "2e", 0, 0.7034, 0.25], ["Ca", "2f", 0.5, 0.6505, 0.25], ["Ca", "4g", 0.2455, 0.261, 0.5909], ["Ca", "4g", 0.4898, 0.2342, 0.4194], ["Si", "4g", 0.2241, 0.2114, 0.2369], ["Si", "4g", 0.2673, 0.2492, 0.9341], ["O", "2e", 0, 0.2574, 0.25], ["O", "4g", 0.0726, 0.252, 0.8876], ["O", "4g", 0.2464, 0.072, 0.7156], ["O", "4g", 0.2751, 0.0256, 0.9979], ["O", "4g", 0.2732, 0.3903, 0.1646], ["O", "4g", 0.2935, 0.4937, 0.9867], ["O", "4g", 0.3224, 0.3141, 0.3129], ["O", "4g", 0.4473, 0.2075, 0.8806]], "relaxed_in": "r²SCAN", "starting_structure": "a calculated one from the Open Quantum Materials Database"}, "ground_state": {"method": "r²SCAN", "program": "our DFT code", "energy_above_hull_meV_per_atom": 0, "magnetic_order": "none"}, "notes_on_the_results": {"notes": ["Aligned by the mean electrostatic potential, HSE06's valence-band top lies 0.80 eV below r²SCAN's, and its conduction-band bottom 0.21 eV above r²SCAN's, whose gap is 5.65 eV with the supercell's settings. Unless it is said below, a deep level stays put while those edges move, so its depth changes by that edge's shift.", "The charges' crossing (+1/−1) lies 5.96 eV above the valence-band top.", "At a charge of +1, it has 4 O at 1.55 Å, where Si had 4 O at 1.64 Å. At a charge of −1, it has 4 O at 1.67 to 1.79 Å, where Si had 4 O at 1.64 Å, and one O atom has moved 0.8 Å off its site. At a charge of 0 the defect has the localised electron. 27% of its orbital is on one P, with 55% in all on three O nearby. The P's 4 bonds to O, of 1.55 Å, lengthen by 0.09 Å. The P moves 0.28 Å relative to those neighbours.", "The following capture's numbers are only for information, and aren't settled, since the energy of one of its two charges isn't. At a charge of 0 the defect can capture a hole from the valence-band top, which frees 5.69 eV. The atoms then move, by 3.1 amu^½ Å in mass-weighted distance, and give 2.98 eV to phonons, so the emission peaks at 2.71 eV. Of that relaxation, 0.34 eV is the correction for the cell's size, mostly for the ions' polarisation beyond it. The motion and its forces are only those within the cell. By the forces that set off that motion, the phonons' mean energy is 73 meV, and so the Huang–Rhys factor is 41. That makes the band 1.10 eV wide at half its height in the cold, and 1.17 eV at 300 K. The two states' parabolas cross 0.62 eV up, which is the classical barrier to capture without light. Any error in HSE06's gap passes into these energies.", "At a charge of 0 the electron is loosely trapped. In our tests such ones came out up to 1.1 eV deeper than in HSE06, so that charge's energy and levels aren't settled.", "These numbers aren't settled, and are only for information. The charges that came out stable are +1, 0 and −1. With the Fermi level at the valence-band top, the formation energy came out at 2.36 eV at a charge of 0. A localised carrier's energy is from an orbital of the distorted cell without it, and moves with its band edge from r²SCAN to HSE06. Counted from the valence-band top, the runs put the level (+1/0) at 5.69 eV and the level (0/−1) at 6.22 eV.", "O₂ is taken as no richer than at 1000 K and 1 bar, and all else is at 0 K. With the Fermi level less than 3.33 eV above the valence-band top its energy is below zero, so it would form until it had pushed the Fermi level back.", "Only the nearest neighbours are listed, so longer bonds may be left out. HSE06 often makes so wide a gap too narrow, by a few tenths of an eV or, in the widest, by over 2 eV, so levels may lie further from one edge or both than is given, and one just inside the true gap may be missed. The edges' error also passes into the formation energies of charged states, and of those with a shallow or localised carrier."], "on_the_method": {"known_error": "Twenty donors' levels were 0.15 eV from measured ones on average, but the seven deeper than 0.1 eV were 0.4 off and the worst 1.4; formation energies were 0.5 eV off for Schottky and Frenkel pairs, nearly all in halides, and a like calculation of neutral oxygen vacancies was 0.8 eV off."}}, "run_times": {"this_property": ["Our DFT code, r²SCAN single point (54 atoms, 12 k-points): 25 s on 4 vCPUs (AMD EPYC).", "Our DFT code, HSE06 single point with band energies (54 atoms, 8 k-points, bands at 3 k-points): 7.2 min on 16 vCPUs (AMD EPYC).", "Our DFT code, r²SCAN single point with band energies (54 atoms, 24 k-points, bands at 4 k-points): 17 s on 16 vCPUs (AMD EPYC).", "Our DFT code, r²SCAN DFPT Γ-point phonons, permittivity and Born charges with their ground state (54 atoms, 12 k-points, further k-points of its own for the field's response): 3.1 min on 16 vCPUs (AMD EPYC).", "pydefect, finite-size charge corrections, 19 runs: 3 to 7 s each on 4 vCPUs, summing to 78 s.", "Its runs, timed or not, include those on the perfect crystal, and any on an element, but not those behind its hull of competing phases."]}}